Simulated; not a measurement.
{"material": "amorphous Zr₅₀N₃₅Ta₁₀B₅", "nominal_atomic_percent": {"B": 5.0, "N": 35.0, "Ta": 10.0, "Zr": 50.0}, "how_its_cells_were_made": "The learned potential PET-MAD-S 1.6 cooled 6 melts of about 100 atoms (starting temperature 4400 to 4500 K) at 120 to 370 K/ps, with its pressure corrected to DFT's, to 45% of their starting temperature, and then to 300 K in a few ps. VASP, in r²SCAN at one k-point, without spin, then relaxed each glass's atoms and volume at 0 K. Springs keep nitrogen atoms from pairing while a cell is hot, so a real melt might lose that nitrogen as gas. So fast a quench leaves more disorder than a real glass has, and the composition may really crystallise or unmix.", "cells": 6, "density": {"method": "The volume that VASP's r²SCAN gave after the learned potential's quench.", "known_error": "Against 31 measured amorphous metals it was 3% high on average, and its root-mean-square error in a change was 9%.", "g_per_cm3": 7.5}, "resistivity": {"method": "Calculated by the Kubo–Greenwood formula, in r²SCAN without spin, by our plane-wave PAW DFT code, at 500 eV on a shifted 3×3×3 mesh. The formula's delta function is broadened to a half-width of 0.1 eV at 1/e of its height. The cells' conductivities are averaged over the axes and then over the cells. The structure is VASP's relaxed one, with no thermal motion, so the temperature enters only by the Fermi function. Spin–orbit coupling, localisation beyond the cell, and a real sample's impurities, voids and surfaces are left out.", "known_error": "It narrowly missed our bar on 93 measured amorphous metals with under 40% of Mn, Fe and Co. It was about 10% low on average, and the root-mean-square error of the logarithm was 26% (32% among films), against 53% for one constant. By a split made afterwards, the 71 that are based on transition metals give 21% against 28%, with 83% of clearly different pairs in the right order, where our bar is 85%. All ten that measure over 300 µΩ cm came out at 0.4 to 0.7 of that. Only one of the 93 held nitrogen, and none was a boride or phosphide of an early transition metal.", "numerical_tests": "In tests on other cells, a 4×4×4 mesh moved seven resistivities by −2 to +7%. In PBEsol, 200 atoms moved three glasses' by about 1%, and raised a better conductor's by 19%. Our own sum on VASP's matrix elements agreed within 3% in three cells, in r²SCAN and PBEsol.", "cautions": ["Some of these results are doubtful; see the notes after them."], "at_300_k_microohm_cm": 288.0, "its_standard_error_over_the_cells": 8.0, "by_cell_microohm_cm": {"1": 280.0, "2": 285.0, "3": 329.0, "4": 286.0, "5": 277.0, "6": 279.0}, "at_other_broadenings_microohm_cm": {"0.05 eV": 316.0, "0.2 eV": 271.0, "0.4 eV": 248.0}, "notes_on_the_results": {"cautions": ["In cells 2, 3 and 4, Bragg reflections are stronger than in most of our glasses, and such partial order can lower the resistivity.", "In cells 1, 2, 3, 5 and 6, the program found no broadening at which the conductivity is level at 300 K.", "The ten checked alloys that were calculated at over 200 µΩ cm came out at 0.5 to 1.4 of their measured values, and mostly too low."]}}, "thermal_conductivity": {"method": "The electrons' part is from the same Kubo–Greenwood sums, in r²SCAN without spin, by our plane-wave PAW DFT code. The vibrations' part is by the harmonic theory of Allen and Feldman, in r²SCAN without spin, by our plane-wave PAW DFT code. That relaxed the atoms of cells 1 and 2 again, and found the force constants by perturbation theory, at 500 eV and Γ with the levels smeared by 0.2 eV. They were interpolated to 4×4×4 wavevectors, and the theory's delta function was given a standard deviation of 0.74 to 0.75 meV. The structure is frozen at every temperature. Anharmonicity and the long free paths of sound waves are left out.", "known_error": "It failed our check on 17 totals from laboratories, with a root-mean-square error of the logarithm of 44%, against 42% for a guess from one resistivity for all. Without one paper's three Fe–Sn films, whose values are indirect, those are 27 and 39%. By a split made afterwards, the seven non-magnetic ones, all bulk glasses of Zr or Pd, give 9 and 15%, but are too few to judge by. The electrons' part has the resistivity's error. In five non-magnetic glasses the vibrations' part was 0.4 to 0.8 of what the measured total leaves after the Wiedemann–Franz law. Only room temperature was compared.", "total_at_300_k_w_per_m_k": 3.18, "electrons_part_at_300_k_w_per_m_k": 2.63, "their_lorenz_number_v2_per_k2": 2.53e-08, "vibrations_part_at_300_k_w_per_m_k": 0.55, "total_by_temperature_w_per_m_k": {"100 K": 1.23, "150 K": 1.75, "200 K": 2.23, "250 K": 2.71, "300 K": 3.18, "400 K": 4.14, "500 K": 5.1, "600 K": 6.07}}, "thermopower": {"method": "The same Kubo–Greenwood sums, in r²SCAN without spin, by our plane-wave PAW DFT code.", "known_error": "It isn't converged in the mesh or the broadening, and halving or doubling that flipped its sign in about a third of 270 alloys. In three papers' nine glasses, eight of them based on Ca or Ga, its sign was right, and its root-mean-square error was 4 µV/K, against 6 for guessing zero. It didn't follow their changes with composition.", "at_300_k_microvolt_per_k": 1.3, "its_standard_error_over_the_cells": 2.0, "at_other_broadenings_microvolt_per_k": {"0.05 eV": -6.5, "0.2 eV": 1.0}}, "density_of_states": {"method": "Our sums over the same levels, in r²SCAN without spin, by our plane-wave PAW DFT code, each broadened by exp(−x²/s²) with s = 0.15 eV, and counting both spins.", "known_error": "It wasn't checked against measurements. A measured Sommerfeld coefficient is larger than the bare one, by the electrons' coupling to vibrations and spins.", "at_the_fermi_level_per_ev_and_atom": 0.44, "bare_sommerfeld_coefficient_mj_per_k2_and_mole_of_atoms": 1.0, "by_depth_below_the_fermi_level_per_ev_and_atom": {"0.5 eV": 0.56, "1 eV": 0.61, "1.5 eV": 0.58, "2 eV": 0.43, "2.5 eV": 0.32, "3 eV": 0.25, "3.5 eV": 0.35, "4 eV": 0.61, "4.5 eV": 0.8, "5 eV": 0.84, "5.5 eV": 0.71, "6 eV": 0.56, "6.5 eV": 0.32, "7 eV": 0.1, "7.5 eV": 0.06, "8 eV": 0.04}}, "thermodynamics": {"method": "Our harmonic sums over the modes of cells 1 and 2, in r²SCAN without spin, by our plane-wave PAW DFT code, at constant volume and with no part for electrons or spins.", "known_error": "They weren't checked against measurements. They leave out anharmonicity, expansion, the glass transition and the configurational entropy.", "heat_capacity_j_per_g_k": {"100 K": 0.151, "150 K": 0.211, "200 K": 0.253, "250 K": 0.281, "300 K": 0.3, "400 K": 0.323, "500 K": 0.335, "600 K": 0.342}, "vibrational_entropy_at_300_k_j_per_k_and_mole_of_atoms": 24.4, "zero_point_energy_mev_per_atom": 53.5}, "notes_on_the_results": {"remarks": ["4 of the 6 melts showed Bragg peaks at first, and ended amorphous only when cooled again, faster."]}, "run_times": ["r²SCAN ground state and Kubo–Greenwood sums in our DFT code, 6 runs (100 atoms): 170 to 204 s each on 16 vCPUs (AMD EPYC).", "r²SCAN relaxation, perturbation theory and Allen–Feldman sums in our DFT code, 2 runs (100 atoms): 452 to 489 s each on 16 vCPUs (AMD EPYC)."]}